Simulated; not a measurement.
{"formula": "CsScMo2O8", "space_group": "P-3m1", "property": "point defect", "of": {"defect": "Zr on Sc's site"}, "method": {"name": "r²SCAN supercell at one k-point, searched from several starting structures in PBEsol, relaxed in VASP, given its energies by single points in our DFT code, corrected for its size, and set against HSE06's band edges", "program": "VASP 6.6.1 for the supercells' structures, with our DFT code for their energies, our DFT code for the band edges and the permittivity, and pydefect 0.10.1 for the correction", "known_error": "Twenty donors' levels were 0.15 eV from measured ones on average, but the seven deeper than 0.1 eV were 0.4 off and the worst 1.4; formation energies were 0.5 eV off for Schottky and Frenkel pairs, nearly all in halides, and a like calculation of neutral oxygen vacancies was 0.8 eV off. All those tests but the oxygen vacancies' had VASP's energies for the supercells, and not our DFT code's. The cells weren't relaxed again in our DFT code, which would usually change the energies only slightly. A capture's relaxation and emission peak are more sensitive to that."}, "notes": ["Charges from +1 to −1 were calculated, in a supercell of 48 atoms whose images lie 10.0 Å apart. There, at one mean-value k-point, away from Γ, VASP relaxed eleven defect structures with PBEsol, and then, with r²SCAN, the best at each charge that the defect held. A relaxation stops, often at its first step in the second functional, once it is predicted to gain under 4 meV more in the first or 8 meV in the second, and that gain is counted. One that runs out of steps may have up to 50 meV left. The size correction (after Kumagai and Oba) uses a static permittivity of 5.5 to 8.4 by axis.", "Only the nearest neighbours are listed, so longer bonds may be left out. In such a compound of Mo, HSE06's gap may be too wide as well as too narrow, and the levels' depths err with it. The edges' error also passes into the formation energies of charged states, and of those with a shallow or localised carrier.", "The remaining notes are on the crystal's structure and ground state.", "In a wide-gap oxide of Ti, V, Nb, Ta, Mo or W, the gap in r²SCAN is typically 0 to 15% below the measured edge of absorption, by our tests."], "caution": "Some of these results are doubtful; see the notes after them.", "structure": {"cell": {"a": 5.837, "c": 8.083}, "sites": [["Cs", "1a", 0, 0, 0], ["Sc", "1b", 0, 0, 0.5], ["Mo", "2d", "1/3", "2/3", 0.2777], ["O", "2d", "1/3", "2/3", 0.0646], ["O", "6i", 0.1662, 0.8338, 0.3464]], "relaxed_in": "r²SCAN", "starting_structure": "a calculated one from the Materials Cloud three-dimensional crystals database, as copied in the data set Massive Atomic Diversity"}, "values": {"host_band_gap_eV": 5.21, "stable_charges": [1, 0], "further_charges_may_be_stable": true, "transition_levels": [{"charges": "+1/0", "above_valence_band_eV": 3.94, "below_conduction_band_eV": 1.26, "kind": "electron localised at the defect"}], "formation_energy_with_fermi_level_at_valence_band_top_eV": {"+1": -3.36, "0": 0.58}, "formation_energy_with_fermi_level_in_mid_gap_eV": -0.76, "growth_for_these_energies": {"favours_the_defect": "most", "chemical_potentials_from_elements_at_0_K_eV": {"Zr": -6.78, "Sc": -6.82}, "in_equilibrium_with": ["solid MoO₂ from the Materials Project", "solid ZrO₂ from the Materials Project", "solid Cs₂ZrMo₃O₁₂ (structure by analogy)"]}, "unpaired_electrons": {"+1": 0, "0": 1}, "capture_of_a_carrier": {"charge_before": 0, "captures": "hole", "zero_phonon_line_eV": 3.94, "relaxation_energy_eV": 1.05, "mean_phonon_energy_meV": 94, "huang_rhys_factor": 11.2, "classical_barrier_to_nonradiative_capture_eV": 1.99, "emission_peak_if_radiative_eV": 2.89, "emission_width_at_300_K_eV": 0.76}}, "ground_state": {"method": "r²SCAN", "program": "our DFT code", "energy_above_hull_meV_per_atom": 0, "magnetic_order": "none"}, "notes_on_the_results": {"notes": ["Aligned by the mean electrostatic potential, HSE06's valence-band top lies 0.69 eV below r²SCAN's, and its conduction-band bottom 0.39 eV above r²SCAN's, whose gap is 4.13 eV with the supercell's settings. Unless it is said below, a deep level stays put while those edges move, so its depth changes by that edge's shift.", "The formation energies and levels are from single points in our DFT code with r²SCAN, at the same k-point, on the structures that VASP relaxed: the perfect cell's and the defect's at charges of +1, 0 and −1, and also as the trapped electron distorts it. The elements' energies are our DFT code's too, as the chemical potentials are. The structures, the spins, the orbitals that decide which states count and the relaxation that follows a capture are VASP's. So are r²SCAN's own gap and band edges above, and the energy by which the perfect crystal traps a carrier, which therefore compares only roughly with the energies here.", "At the level (+1/0) the electron is localised on a single Mo (one with 4 O neighbours). Its energy is taken from the orbital that it fills, in the distorted cell with that orbital empty, since r²SCAN would spread it out, and moves with the conduction-band bottom from r²SCAN to HSE06. It isn't known whether the defect can turn negative, since no starting structure put a second electron into the first one's distortion.", "At a charge of +1, it has 6 O at 2.08 Å, where Sc had 6 O at 2.09 Å. At a charge of 0 the defect has the localised electron. 64% of its orbital is on one Mo, with 8% on one O nearby. The Mo's 4 bonds to O, of 1.71 to 1.80 Å, lengthen by between 0.02 and 0.08 Å.", "At a charge of 0 the defect can capture a hole from the valence-band top, which frees 3.94 eV. The atoms then move, by 2.4 amu^½ Å in mass-weighted distance, and give 1.05 eV to phonons, so the emission peaks at 2.89 eV. Of that relaxation, 0.31 eV is the correction for the cell's size, mostly for the ions' polarisation beyond it. The motion and its forces are only those within the cell. By the forces that set off that motion, the phonons' mean energy is 94 meV, and so the Huang–Rhys factor is 11. That makes the band 0.74 eV wide at half its height in the cold, and 0.76 eV at 300 K. The two states' parabolas cross 2.0 eV up, which is the classical barrier to capture without light. Any error in HSE06's gap passes into these energies. Stiff modes rule the phonons' mean energy, so the Huang–Rhys factor is a lower bound. This isn't the light of a transition within Zr's own d or f shells, which wasn't calculated. The hole is taken from its band's edge, though by this method it first traps itself in this crystal, by 0.67 eV, which would lower the zero-phonon line by as much. In our tests in GaN, this method's emission peaks were 0.15 to 0.9 eV too low.", "Where Zr has a partly filled d or f shell, its levels are less sure, since r²SCAN misplaces such a shell. At a charge of −1 the extra electrons spread widely from each of the search's usual starting structures that settled in PBEsol, whose conduction band lies too low. So four distorted starting structures were relaxed again at a k-point where that band lies 0.06 eV higher. None gave a settled structure with those electrons localised in the gap. A DX centre isn't ruled out.", "These further numbers aren't settled. A state at a charge of −1 isn't counted, since this method can't put a further, loosely held electron on the same footing as the trapped first one. If it is counted, then by r²SCAN's own states, at +1, 0 and −1, without the trapped one, (0/−1) lies 0.14 eV below the conduction-band bottom. A carrier in a wide orbital is counted from its band edge there, and moves with it from r²SCAN to HSE06. The energy of so spread an electron depends on the cell. At its one k-point, the perfect crystal's lowest empty level lies 0.24 eV above the conduction-band bottom.", "By this method an electron also traps itself in the perfect crystal, by 0.50 eV, so no more than the rest of its depth binds it to the defect.", "O₂ is taken as no richer than at 1000 K and 1 bar, and all else is at 0 K. With the Fermi level less than 3.36 eV above the valence-band top its energy is below zero, so it would form until it had pushed the Fermi level back."]}, "run_times": {"this_property": ["Our DFT code, r²SCAN single point (12 atoms, 48 k-points): 6 s on 4 vCPUs (AMD EPYC).", "Our DFT code, HSE06 single point (12 atoms, 36 k-points): 18 s on 16 vCPUs (AMD EPYC).", "Our DFT code, r²SCAN single point with band energies (12 atoms, 100 k-points, bands at 4 k-points): 7 s on 4 vCPUs (AMD EPYC).", "Our DFT code, r²SCAN DFPT Γ-point phonons, permittivity and Born charges with their ground state (12 atoms, 48 k-points, further k-points of its own for the field's response): 25 s on 16 vCPUs (AMD EPYC).", "pydefect, finite-size charge corrections, 18 runs: 2 to 3 s each on 4 vCPUs (AMD EPYC), summing to 47 s.", "Our DFT code, r²SCAN single point, 5 runs (48 atoms, 1 k-point): from 15 s to 33 s (spin-polarised) on 4 vCPUs (Intel Xeon), summing to 1.9 min.", "Our DFT code, r²SCAN single point with band energies (12 atoms, 100 k-points, bands at 14 k-points): 12 s on 4 vCPUs (Intel Xeon).", "Its runs, timed or not, include those on the perfect crystal, and any on an element, but not those behind its hull of competing phases."]}}